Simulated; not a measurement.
{"material": "amorphous Si₈₀Ti₂₀ oxide", "nominal_atomic_percent": {"O": 66.67, "Si": 26.67, "Ti": 6.67}, "how_its_cells_were_made": "The learned potential PET-MAD-S 1.6 cooled 6 melts of about 102 atoms (starting temperature 4100 to 4500 K) at 90 to 99 K/ps, with its pressure corrected to DFT's, to 45% of their starting temperature, and then to 300 K in a few ps. VASP, in r²SCAN+rVV10 without spin, then relaxed each glass's atoms and volume at 0 K. Springs kept the hot anions from pairing. So fast a quench leaves more disorder than a real glass has, and the composition may really crystallise or unmix.", "cell": "Number 3 of 6. One cell's values scatter about the glass's.", "atoms_in_the_cell": {"O": 66, "Si": 27, "Ti": 6}, "structure": {"method": "A learned potential's quench, last relaxed in r²SCAN+rVV10 by our DFT code.", "cubic_cell_side_angstrom": 11.452, "positions_angstrom": {"O": [[8.37, 9.99, 8.73], [8.3, 5.43, 3.32], [7.61, 8.04, 7.11], [8.23, 1.94, 0.41], [4.35, 8.33, 4.33], [10.68, 6.23, 2.67], [5.31, 2.15, 8.52], [1.42, 9.22, 11.16], [3.23, 2.04, 10.32], [8.51, 2.3, 2.96], [2.36, 8.46, 6.76], [11.3, 2.51, 10.51], [7.13, 5.94, 5.6], [10.72, 2.52, 4.18], [0.81, 1.43, 5.87], [6.62, 0.9, 10.26], [2.77, 4.24, 0.61], [5.7, 6.34, 7.84], [11.31, 7.62, 7.12], [4.82, 11.05, 3.55], [0.63, 7.17, 4.63], [7.64, 3.22, 9.17], [5.62, 3.2, 11.0], [8.38, 10.7, 11.3], [8.59, 1.19, 5.35], [5.37, 9.5, 10.89], [3.45, 8.39, 1.36], [10.62, 8.9, 3.55], [1.56, 1.44, 0.78], [2.66, 10.91, 2.07], [3.78, 5.36, 10.02], [6.52, 0.25, 1.45], [10.33, 9.16, 10.36], [9.59, 4.1, 1.39], [7.15, 10.65, 6.46], [2.13, 9.24, 4.02], [2.89, 5.95, 5.03], [5.8, 9.48, 8.28], [2.8, 5.75, 7.58], [1.73, 1.64, 3.39], [0.09, 11.41, 10.64], [9.36, 10.13, 5.37], [1.98, 6.69, 11.37], [3.82, 8.11, 9.33], [10.54, 1.53, 1.31], [1.15, 4.71, 9.94], [0.78, 9.67, 8.62], [11.22, 11.41, 3.93], [10.07, 4.36, 9.2], [3.79, 10.82, 9.28], [7.91, 5.45, 10.41], [2.47, 3.49, 6.19], [0.56, 2.97, 8.02], [1.02, 7.9, 2.0], [7.44, 10.87, 3.78], [2.61, 1.32, 7.63], [5.94, 9.27, 2.17], [8.21, 5.54, 7.87], [6.17, 6.86, 0.4], [9.73, 6.21, 5.44], [7.96, 8.15, 10.52], [0.34, 9.88, 5.97], [0.6, 5.21, 6.28], [3.87, 1.84, 1.76], [8.75, 6.65, 1.06], [8.67, 3.76, 5.26]], "Si": [[8.46, 5.33, 4.92], [9.25, 2.5, 1.53], [2.47, 1.05, 2.06], [1.94, 8.07, 0.71], [0.32, 9.88, 10.18], [6.2, 10.81, 2.77], [4.66, 9.49, 9.41], [1.58, 2.34, 6.93], [2.23, 5.09, 6.21], [8.48, 4.61, 9.16], [7.14, 6.5, 7.12], [0.43, 1.39, 4.31], [11.44, 7.57, 3.16], [8.1, 11.1, 5.23], [9.12, 2.43, 4.46], [11.22, 6.54, 5.92], [10.82, 10.05, 4.7], [7.26, 9.54, 7.63], [2.38, 5.23, 10.85], [0.85, 8.93, 7.18], [7.45, 0.54, 0.15], [8.77, 9.52, 10.23], [0.14, 1.32, 0.08], [9.34, 5.56, 2.09], [6.34, 2.44, 9.74], [0.06, 3.64, 9.4], [7.71, 6.76, 11.3]], "Ti": [[5.26, 8.37, 0.79], [3.83, 1.14, 8.89], [3.61, 9.67, 3.1], [2.82, 7.85, 5.05], [4.07, 6.44, 8.61], [3.96, 2.88, 0.28]]}}, "density": {"method": "The volume that VASP's r²SCAN+rVV10 gave after the learned potential's quench.", "known_error": "It was 4% from the measured density (root mean square) in 45 oxide glasses and dense films.", "g_per_cm3": 2.32}, "thermal_conductivity": {"method": "Calculated by the harmonic theory of Allen and Feldman, in r²SCAN+rVV10 without spin, by our plane-wave PAW DFT code. That relaxed the cell's atoms again at its volume, to 0.003 eV/Å, and found its force constants by perturbation theory, at 500 eV and Γ. They were interpolated to 4×4×4 wavevectors, with the long-ranged forces of the Born charges. A mode's diffusivity sums its couplings to the others by the heat flux, and we gave that sum's delta function a Gaussian's standard deviation of 1.5 meV, which is four spacings of the lower half of the modes. The modes have Bose–Einstein statistics, and the structure is frozen at every temperature. Anharmonicity, the long free paths of sound waves, any electrons' heat and a film's interfaces are left out.", "known_error": "It usually reads low, and it failed its check on films. For about 55 bulk oxide glasses at room temperature, it gave a median 0.8 of the measured value, and 0.65 to 1.1 for eight in ten. About a quarter of those were measured as diffusivities, which we multiplied by our own heat capacities. For 19 oxide and nitride films the median was 0.8 too, but that range was 0.5 to 1.6, and it predicted the changes between one laboratory's films no better than assuming none. In–Zn and In–Ga–Zn oxides read 0.45 to 0.75, and no oxide of Hf or Zr could be checked. Other temperatures are nearly unchecked, and the cold values can be much lower still, as Si₃N₄'s was at 100 K.", "at_300_k_w_per_m_k": 0.935, "along_x_y_and_z_at_300_k_w_per_m_k": [0.808, 1.06, 0.939], "by_temperature_w_per_m_k": {"100 K": 0.487, "150 K": 0.665, "200 K": 0.785, "250 K": 0.871, "300 K": 0.935, "400 K": 1.02, "500 K": 1.08, "600 K": 1.11}}, "dielectric_response": {"method": "Perturbation theory in r²SCAN+rVV10 by our DFT code, on a shifted 2×2×2 mesh, with the ions' part from the harmonic modes at Γ. One soft mode can dominate that part in a cell.", "known_error": "These weren't themselves checked against measurements. In 356 oxide cells both constants were a median 2% above those of a method in VASP, whose static constant erred by about 25% against measured oxides. That one was 1.6 to 1.8 times too high for five of nine films with much La or Zr, and only 0.4 to 0.6 of the four highest measured constants, those of Nb₂O₅, SrTa₂O₆, LaLuO₃ and a bismuth borate.", "electronic_dielectric_constant": 2.39, "static_dielectric_constant": 4.76, "mean_born_charges_e": {"O": -1.72, "Si": 3.41, "Ti": 3.6}}, "run_times": ["r²SCAN+rVV10 relaxation, perturbation theory with a field and Allen–Feldman sums in our DFT code (99 atoms): 405 s on 16 vCPUs (AMD EPYC)."]}